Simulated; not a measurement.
{"formula": "K2Be(C2O4)2", "space_group": "Pnma", "property": "lattice thermal conductivity", "of": {"temperature_K": 600}, "method": {"name": "the phonons' Boltzmann equation with three-phonon, four-phonon and isotope scattering, and wave-like tunnelling between branches, on forces from r²SCAN", "program": "The DFT code, phono3py 4.13 and FourPhonon 1.3, with our own scripts for the force constants", "known_error": "In our tests near 300 K, some in PBEsol, crystals that were too anharmonic for this method or had imaginary modes came out at 0.3 to 4 times the measured value."}, "notes": ["An element's sites are numbered in the order in which the structure lists them.", "Wavevectors q are in the reciprocal axes of the conventional cell.", "The remaining notes are on the crystal's structure and ground state.", "The gap in r²SCAN is typically 20 to 30% too narrow, by our tests."], "caution": "Some of these results are doubtful; see the notes after them.", "values": {"conductivity_W_per_m_K": null}, "structure": {"cell": {"a": 13.329, "b": 8.903, "c": 6.63}, "sites": [["K", "8d", 0.1044, 0.0019, 0.1887], ["Be", "4c", 0.2443, 0.25, 0.9221], ["C", "4c", 0.0907, 0.25, 0.7373], ["C", "4c", 0.1801, 0.25, 0.5863], ["C", "8d", 0.1436, 0.6627, 0.6775], ["O", "4c", 0.0032, 0.25, 0.6817], ["O", "4c", 0.1224, 0.25, 0.9217], ["O", "4c", 0.1681, 0.25, 0.4034], ["O", "4c", 0.2649, 0.25, 0.6807], ["O", "8d", 0.092, 0.5878, 0.7918], ["O", "8d", 0.2037, 0.6106, 0.5407]], "relaxed_in": "r²SCAN", "starting_structure": "a measured one from the Crystallography Open Database"}, "ground_state": {"method": "r²SCAN", "program": "dft", "energy_above_hull_meV_per_atom": 51, "magnetic_order": "none"}, "notes_on_the_results": {"notes": ["The conductivity isn't settled, since the calculation gives its phonons a mean width of 12.8% of their frequencies, which is too wide for the method, whose limit is 8%. That width may be the method's error, since the crystal has stiff bonds, with phonons up to 1780 cm⁻¹, and where such bonds swing, as in a molecular ion, this method can overstate four-phonon scattering. Without four-phonon scattering, whose calculated rates are unsure once they are so high, the mean width would be 4.7%. The fitted force constants give no imaginary phonon.", "The solution itself came to 0.73 W/(m K), as a mean over directions. That and the figures below may be far off, and count as no values. In our tests, crystals that were too anharmonic mostly came out at 0.4 to 0.9 times their measured conductivities, but CuI at 4 times. The force constants were fitted to the forces in 36 randomly displaced supercells, with Born charges found by perturbation theory with r²SCAN.", "By direction, the solution came to 0.69 W/(m K) along a, 0.63 along b and 0.87 along c.", "The heat capacity is 2.55 MJ/(m³ K). In displacements as large as classical thermal motion's, the cubic forces are 19% of the harmonic ones. The strongest bonds set that figure, which says little of a loosely held atom. Over all the modes, most of which carry little heat, the phonons' widths are on average 12.8% of their frequencies, and would be 4.7% without four-phonon scattering. Four-phonon collisions make 29% of the scattering of those that carry the heat.", "Half of the heat is carried by phonons below 42 cm⁻¹, and nine tenths below 93, in a spectrum that reaches 1780 and whose widest gap runs from 961 to 1266. Half is carried by free paths of over 3.9 nm, in modes that hold 0.53% of the heat capacity. Half is carried by phonons that are faster than 2.2 km/s, and half by those that live longer than 1.5 ps. These medians follow whichever modes still carry the heat, so more scattering can raise them.", "By frequency, 48% of the heat is carried below 40 cm⁻¹, and from there, in steps of 20 cm⁻¹, the shares are 26, 14, 4, 2 and 2%, with 5% above 140. By branch, counted from the lowest at each wavevector, the first 6 carry 22, 29, 17, 6, 7 and 1%, and the other 174 together 18%.", "These are the 8 modes with the largest shares of the heat on this mesh of 75 wavevectors, each with its number of equivalent wavevectors, its frequency, speed and lifetime, and their joint share: branch 3 at q = (0, 1/5, 0), ×2, 32 cm⁻¹, 4.0 km/s, 4.6 ps, 6.1%; branch 3 at q = (0, 0, 1/5), ×2, 48 cm⁻¹, 4.3 km/s, 1.7 ps, 3.8%; branch 2 at q = (1/3, 0, 0), ×2, 20 cm⁻¹, 2.3 km/s, 6.6 ps, 3.7%; branch 2 at q = (1/3, 1/5, 1/5), ×8, 38 cm⁻¹, 2.5 km/s, 1.9 ps, 3.7%; branch 2 at q = (0, 0, 1/5), ×2, 26 cm⁻¹, 2.6 km/s, 4.5 ps, 3.6%; branch 2 at q = (0, 1/5, 1/5), ×4, 33 cm⁻¹, 2.6 km/s, 2.6 ps, 3.3%; branch 2 at q = (1/3, 1/5, 0), ×4, 27 cm⁻¹, 2.4 km/s, 3.5 ps, 3.2%; branch 1 at q = (0, 1/5, 1/5), ×4, 31 cm⁻¹, 2.5 km/s, 2.6 ps, 3.0%. The modes nearest Γ also stand for the longer waves that the mesh misses, so their shares, and those of the lowest frequencies, depend on the mesh. The four-phonon rates are sampled at random, so the lifetime and share of a mode that is scattered mostly that way can be far off.", "It would be 21% higher without four-phonon scattering, the same with one isotope of each element, and the same by relaxation times, which treat every collision as resisting the flow. Tunnelling between modes gives 65% of it, or 0.47 W/(m K), which is left out of the shares of the heat above. Our own correction for the longest sound waves, which phono3py's mesh samples poorly, gives 7% of the conductivity. In grains of 100 nm, whose walls scatter every phonon, it is 0.72 W/(m K), or 99% as much. That includes 0.47 W/(m K) of tunnelling, which was calculated again with the walls' scattering added to the modes' widths. Of the heat in those grains, tunnelling aside, half is carried below 44 cm⁻¹ and nine tenths below 96, and the lowest three branches carry 66%. With tunnelling, the conductivity within such a grain is 0.68 W/(m K) along a, 0.61 along b and 0.85 along c. Tunnelling isn't calculated again for the mean values without four-phonon scattering and with one isotope of each element, but is held at 0.47 W/(m K).", "By the fitted force constants, the lowest optical mode at Γ is 46 cm⁻¹, moving the atoms mostly along b, with 47% of its kinetic energy on O (13% on O6 and 13% on O5), 36% on K and 13% on C; and the lowest mode of the waves that double the cell, at q = (1/2, 0, 0), is 27 cm⁻¹, moving the atoms mostly along b, with 51% of its kinetic energy on O (15% on O5 and 12% on O6), 29% on K and 17% on C. Under 40 cm⁻¹ the fit can be off by tens of cm⁻¹, and can hide a weak instability. A mode can be low because its atoms are heavy, so these shares needn't show which atom is held most loosely.", "At 600 K its phonons are strongly damped. Heat then also shifts their frequencies, which is left out, and can change the value by a third or more. The widths and the four-phonon share may be too high, and the conductivity too low, since the crystal has stiff bonds, with phonons up to 1780 cm⁻¹, and where such bonds swing, as in a molecular ion, this method can overstate four-phonon scattering.", "A separate calculation of its harmonic spectrum, by frozen waves, found no imaginary mode at its own wavevectors."]}, "run_times": {"this_property": ["Drawing of randomly displaced supercells: 5 s on 4 vCPUs (AMD EPYC).", "r²SCAN single point, 40 runs: from 13 s (240 atoms, 1 k-point) to 77 s (300 atoms, 4 k-points) on 16 vCPUs, summing to 21 min.", "r²SCAN DFPT permittivity and Born charges with their ground state (60 atoms, 12 k-points, further k-points of its own for the field's response): 45 s on 16 vCPUs (AMD EPYC).", "phono3py and FourPhonon, phonon Boltzmann transport with three-phonon scattering and randomly sampled four-phonon processes, after a fit of force constants to given forces (60 atoms, 75 three-phonon q-points): 14 min on 16 vCPUs (AMD EPYC).", "Together these used 9.5 vCPU-hours."]}}